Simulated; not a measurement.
{"formula": "Cs2Rb4Au2O", "space_group": "I4/mmm", "property": "Mössbauer parameters", "of": {"nucleus": "197Au"}, "method": {"name": "r²SCAN", "program": "dft", "known_error": "Those of linear gold(I) were 11 to 38% too small, and those of square-planar gold(III) up to 1.9 mm/s off, most of all where the measured one is near zero."}, "notes": ["Spin–orbit coupling is left out, which can move the gradients at and beside Au. In our tests it moved some heavy elements' by next to nothing, and Bi's in Bi₂Se₃ by over half.", "The line was fitted to shifts from −1.47 to +2.45 mm/s, so one outside that range may be further off."], "structure": {"cell": {"a": 7.988, "c": 11.677}, "sites": [["Cs", "4e", 0, 0, 0.2361], ["Rb", "8h", 0.2362, 0.2362, 0], ["Au", "4d", 0, 0.5, 0.25], ["O", "2a", 0, 0, 0]], "relaxed_in": "r²SCAN", "starting_structure": "a calculated one from the Alexandria database"}, "values": {"sites": {"Au": {"isomer_shift_mm_per_s": null, "quadrupole_splitting_mm_per_s": -0.69, "Vzz_1e21_V_per_m2": -6.47, "asymmetry": 0, "Vzz_axis": "along c"}}}, "ground_state": {"method": "r²SCAN", "program": "dft", "energy_above_hull_meV_per_atom": 65, "magnetic_order": "none"}, "notes_on_the_results": {"notes": ["The parameters are for atoms at rest. Velocities are for the γ ray of 77.3 keV. The splitting has the sign of eQVzz, for the ground level's tabulated quadrupole moment Q of +547 mb (Stone, IAEA, INDC(NDS)-0833, 2021).", "At Au the isomer shift comes out as +6.29 mm/s.", "By Löwdin's projections in the DFT code, Au's d orbitals hold 9.90 electrons, and dxy + dx²−y² − (dxz + dyz)/2 − dz² is −0.02, with z along the axis of Vzz. These counts move charge from anions to cations, so they compare only between sites with like neighbours, and to about 0.03 electron. A positive imbalance makes Vzz more positive, but uneven p orbitals, which aren't counted, often outweigh it.", "The isomer shift is against a source in Pt, from the density at the nucleus by a straight line that is fitted to the measured shifts of 12 sites. It misses those by nearly a fifth of their range, so the shift isn't given as a value."]}, "run_times": {"this_property": ["r²SCAN single point with electric field gradients (9 atoms, 1,152 k-points): 5.5 min on 4 vCPUs (Intel Xeon).", "r²SCAN single point with electric field gradients on a coarser k-mesh as a check (9 atoms, 8×8×8 k-mesh): 44 s on 4 vCPUs (Intel Xeon).", "r²SCAN single point (9 atoms, 6×6×6 k-mesh): 10 s on 4 vCPUs (AMD EPYC).", "Together these used 26 vCPU-minutes."]}}